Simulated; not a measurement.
{"formula": "Hg", "space_group": "R-3m", "property": "optical response and colour of a metal", "method": {"name": "r²SCAN", "program": "dft", "known_error": "In our tests on 21 metals, its reflectance near 633 nm missed the measured one by 4 percentage points in the median, but by 19 to 28 in copper, TiN and AuAl₂, and in an earlier test by 38 in VN."}, "notes": ["The spectrum is that of independent particles, without local fields or spin–orbit coupling. The free electrons' damping isn't calculated, but taken as 0.1 eV. The transitions between bands are smeared by 0.1 eV, and their lifetimes, which would smooth peaks and dips, are left out.", "A reflectance is a flat surface's at normal incidence, and the colour is that of its mirror reflection in daylight. They and ε are means over polarisations. The film is free-standing and has that mean ε, and the sunlight is AM1.5G. The sphere is far smaller than the wavelength, and a value for a range is a mean over photon energy. The dip is the lowest clear local minimum from 390 to 750 nm, and its place is only rough.", "The lowest plasmon is taken as the first energy at which ε₁ rises through zero with an ε₂ under 2, or under 5 if that zero is sharp. The strongest peak of energy loss can lie far higher.", "The remaining notes are on the crystal's structure and ground state.", "A real form can lie above another if it is made at high pressure or temperature. DFT can also misrank two forms, as r²SCAN puts rutile above anatase, and hcp Co above bcc."], "caution": "The crystal's structure or ground state is in some doubt; see the notes after the results.", "values": {"unscreened_plasma_energy_of_free_electrons_eV": 7.44, "least_unscreened_plasma_energy_over_polarisations_eV": 7.0, "polarisation_of_plasmon_and_onset": "along c", "lowest_plasmon_eV": 6.68, "interband_onset_eV": 0.83, "reflectance_percent": {"450 nm": 64, "550 nm": 47, "633 nm": 34, "650 nm": 35}, "permittivity_at_633_nm": {"ε1": 3.3, "ε2": 7.3}, "dip_in_reflectance": {"wavelength_nm": 630, "reflectance_percent": 34}, "interband_ε2": {"0.5 eV": 0.0, "0.75 eV": 0.21, "1 eV": 2.0, "1.25 eV": 3.6, "1.5 eV": 4.5, "2 eV": 6.9, "3 eV": 18, "5 eV": 1.9}, "colour_CIELAB": {"L*": 73, "a*": -7, "b*": -18, "C*": 19}, "sunlight_absorbed_by_an_opaque_piece_percent": 34, "daylight_through_a_10_nm_film_percent": 29, "width_of_hyperbolic_range_eV": 0.0, "absorption_of_a_small_sphere_in_water_um2_per_um3": {"400 to 700 nm": 12, "700 to 1350 nm": 10}, "mean_interband_ε2_from_800_to_2500_nm": 2.1}, "structure": {"cell": {"a": 3.953, "c": 5.983}, "sites": [["Hg", "3a", 0, 0, 0]], "relaxed_in": "r²SCAN", "starting_structure": "a measured one from the Crystallography Open Database"}, "ground_state": {"method": "r²SCAN", "program": "dft", "energy_above_hull_meV_per_atom": 6, "magnetic_order": "none"}, "notes_on_the_results": {"notes": ["The free electrons' plasma energy is 7.44 eV (7.0 across c and 8.2 along c). The plasmon is given for light polarised along c, where the crystal conducts best. That polarisation's ε₁ first rises through zero at 2.03 eV, but with an ε₂ of 9.4 that is too damped to count as a plasmon. The lowest zero that is sharp, or has little loss, is the plasmon at 6.68 eV. By axis, the lowest plasmons are: 6.80 eV (a zero at 1.73 eV is too damped) across c and 6.68 eV (a zero at 2.03 eV is too damped) along c.", "Up to 8 eV, the mean ε₂ of the transitions between bands has a local peak of 27 at 2.5 eV. For light polarised along c, the ε₂ of the transitions between bands first reaches 1 at 0.83 eV. A clear window, in which it stays under 1 just above the plasmon, is looked for only where the plasmon lies under 5 eV.", "At 633 nm, by axis, ε is 5.9 + 6.4i across c and −2.1 + 9.0i along c. Depending on the polarisation, it reflects 28% across c and 46% along c, a contrast of 17 points by the unrounded values.", "Between 0.5 and 5 eV, a small sphere of it in water absorbs with its most prominent peak at 1.62 eV, where its cross-section for each volume is 26 μm² per μm³ and ε is −2.9 + 5.0i for the polarisation that absorbs most. By 5 eV that cross-section has risen further, to 288. The sphere's plasmon needs ε₁ near −3.5 and a small ε₂.", "From 1.74 eV to 2.02 eV, ε₁ is negative for one polarisation and positive for another, and that is the widest of several such stretches. But to count as hyperbolic it has to be larger in size than ε₂ in both, and no such range is 0.05 eV wide. Within that stretch it comes nearest at 1.86 eV, where ε is 3.3 + 5.8i across c and −4.7 + 8.6i along c.", "The remaining notes are on the crystal's structure and ground state.", "The crystal's relaxation moved far from the starting structure.", "Its volume ends 16% larger and its cell's a ends 14% longer than in the measured structure from which it began, which is beyond the usual error.", "The crystal lies 6 meV per atom above another structure of this formula, one from the Materials Project in space group I4/mmm."]}, "run_times": {"this_property": ["r²SCAN single point with independent-particle optics (1 atom, 14×14×14 k-mesh, 20 bands, k·p interpolation between the k-points): 17 s on 4 vCPUs (AMD EPYC)."]}}